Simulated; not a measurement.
{"material": "amorphous Al₂O₃", "defect": "Mn in place of Al", "method": "These results are calculated by density functional theory, in the hybrid HSE06 unless a key names another functional. The film is modelled by 6 periodic cells, with no surface, which were chosen from 8 for a low energy and a wide gap. First the learned potential PET-MAD-S 1.6 quenched them from the melt at about 60 K/ps, with springs to keep hot anions from pairing. r²SCAN then aged each by keeping whichever of over 100 local disturbances lowered it, and r²SCAN+rVV10 relaxed it to zero stress. Plain r²SCAN then relaxed its atoms once more. Each site is a random Al atom of a cell. The film only relaxes about the defect, and isn't melted or annealed with it, so an impurity that was there during growth may be bonded otherwise. Our plane-wave PAW DFT code relaxed each charge at fixed volume and spin, first in r²SCAN (500 eV) from distorted starts and from the neighbouring charges' structures, and then in HSE06 (450 eV) from the best of those, at the k-point (¼, ¼, ¼), with Γ too for the band edges. Spin–orbit coupling and zero-point motion are left out. Charged cells have Kumagai and Oba's correction, and vertical levels that of Gake et al., both in our own code, with the film's dielectric constants from perturbation theory in r²SCAN, at Γ in one to three of its cells.", "known_error": "In our tests, mostly on vacancies, H and main-group guests in oxides and nitrides, a site's thermodynamic level in HSE06 moved by 0.05 eV in VASP at the same structures (root mean square), by 0.2 in a cell four times as large, and by 0.2 with 60% more starts, which moved a mean of six sites by 0.1. Most hardly moved, and a few by 1 eV or more. Those starts moved HSE06's vertical levels by 0.4 eV, and formation energies in both HSE06 and r²SCAN by 0.2, apart from two sites in Si₃N₄. Where we compared them, HSE06's gaps of such cells lay from about 1.5 eV under measured ones (SiO₂ and AlN) to about 1 over (Nb₂O₅), so whether a level near an edge is in a real film's gap isn't settled.", "check_against_measurements": "In HSE06, eleven vertical levels in amorphous oxides were 0.9 eV from measured absorption, photoemission and detrapping energies (root mean square), which misses our bar of 0.6, though an absorption also has the attraction that these leave out. The error in a change was 1.2 eV, against 2.1 for predicting none. HSE06's thermodynamic levels in two silicate glasses failed against redox potentials in melts: under 80% of pairs were in order, and changes were worse than predicting none. A melt compensates each charge and these cells don't, and the errors follow the defect's charge, by about 1 eV for each unit.", "definitions": "A level is the Fermi level at which two relaxed charges are equal in energy, whatever barrier lies between them. A vertical level keeps the atoms of its first charge, and has no attraction between electron and hole. Each method's edges are its own highest filled and lowest empty levels of the same cell with nothing added. They can be tail states, and they and the film's own traps can lie on the miscoordinated atoms that a fast quench leaves. U is the level at which a charge gains an electron less that at which it loses one. It is given only at sites where every carrier is on or beside the defect, and the spin on the Mn changes in both steps with no bond between anions made or broken, so its mean needn't be the difference of the mean levels. A carrier counts as spread if under about half of it lies in a sphere of 15 atoms' volume. So small a cell can't hold a shallow, hydrogen-like state. A state with no unpaired electron is spin-restricted. Each method has its own state of each charge, which is the lowest that it found, except that one with a spread carrier has to be 0.7 eV lower to count, and one with a carrier trapped elsewhere 0.5 eV. Charges that weren't tried can be lower, as the film itself can trap further carriers. A bond is any contact within 0.45 Å of the covalent radii's sum that no third atom bridges at over 80°. Formation energies have the Fermi level at the method's own valence edge, and exchange atoms with δ-Mn and fcc Al. They leave out what the glass itself gained, where undoing the defect shows a gain. If the Mn held all the change, its formal valence would be the charge plus 3. An atom's spin or share is that in its Voronoi cell.", "charges_tried": ["+2", "+1", "0", "−1"], "site": "3 of 6", "place_angstrom": [0.26, 8.84, 6.88], "bonds_of_the_Al_that_was_there_in_r2scan": "O at 1.69, O at 1.72, O at 1.81, O at 1.86 Å", "the_host_cells_atoms_by_number_of_bonds_in_r2scan": {"Al": {"4": 24, "5": 19, "6": 1}, "O": {"2": 4, "3": 59, "4": 3}}, "structure_before_relaxing_made_from_the_r2scan_host": {"lattice_angstrom": [[10.36, -0.039, 0.271], [-0.034, 10.699, -0.003], [0.277, 0.0, 10.578]], "positions_angstrom": {"Al1": [6.64, 3.49, 2.89], "Al2": [4.87, 0.6, 7.61], "Al3": [2.27, 4.06, 1.76], "Al4": [3.29, 3.56, 9.6], "Al5": [3.86, 2.22, 3.16], "Al6": [3.17, 7.87, 3.93], "Al7": [5.97, -0.2, 2.23], "Al8": [10.06, 8.43, 10.14], "Al9": [8.07, 2.17, 9.55], "Al10": [4.71, -0.04, 4.65], "Al11": [8.14, 10.13, 8.16], "Al12": [0.46, 6.26, 5.13], "Al13": [3.46, 5.35, 4.43], "Al14": [5.37, 5.02, 0.51], "Al15": [1.55, 4.8, 7.58], "Al16": [7.13, 4.72, 5.48], "Al17": [10.1, 0.79, 10.67], "Al18": [1.89, 7.46, 0.78], "Al19": [8.29, 7.27, 4.02], "Al20": [7.85, 9.95, 4.78], "Al21": [5.95, 6.98, 3.01], "Al22": [2.87, 0.37, 9.79], "Al23": [0.23, 5.87, 2.11], "Al24": [1.54, 1.74, 7.71], "Al25": [4.91, 2.13, 0.48], "Al26": [2.73, 7.64, 8.69], "Al27": [7.89, 6.03, 0.9], "Al28": [6.01, 8.45, 6.64], "Al29": [8.56, 1.35, 2.71], "Al30": [9.77, 3.57, 4.16], "Al31": [2.48, 9.98, 6.29], "Al32": [5.62, 10.11, 9.77], "Al33": [0.95, 1.42, 2.79], "Al34": [4.57, 7.96, 0.97], "Al35": [2.71, 10.08, 2.18], "Al36": [9.54, 3.67, 7.27], "Al37": [4.51, 5.61, 7.4], "Al38": [10.14, 9.27, 2.44], "Al39": [4.81, 3.06, 5.75], "Al40": [7.15, 7.49, 9.43], "Al41": [9.93, 0.85, 5.75], "Al42": [10.46, 4.06, 10.46], "Al43": [6.22, 3.58, 8.28], "O44": [9.73, 6.1, 3.99], "O45": [8.01, 3.18, 8.09], "O46": [0.76, 10.31, 5.93], "O47": [9.71, 9.16, 8.56], "O48": [5.12, 10.07, 6.33], "O49": [7.03, 6.0, 4.34], "O50": [5.39, 2.39, 2.24], "O51": [5.5, 8.72, 2.36], "O52": [8.98, 8.91, 3.73], "O53": [2.1, 6.56, 4.51], "O54": [1.24, 0.91, 9.28], "O55": [1.8, 3.81, 10.6], "O56": [6.08, 3.57, 4.6], "O57": [1.96, 5.85, 1.54], "O58": [8.75, 4.0, 5.64], "O59": [3.99, 3.88, 0.65], "O60": [2.33, 10.07, 0.54], "O61": [8.89, 0.64, 4.27], "O62": [9.52, 5.29, 1.0], "O63": [4.83, 7.33, 7.3], "O64": [8.72, 0.54, 9.47], "O65": [9.81, 9.76, 0.74], "O66": [3.24, 9.4, 4.8], "O67": [7.5, 0.5, 1.72], "O68": [6.82, 5.84, 10.0], "O69": [4.52, 6.76, 4.11], "O70": [0.61, 4.18, 2.72], "O71": [6.48, 0.24, 8.48], "O72": [6.27, 4.9, 6.99], "O73": [6.35, -0.06, 4.04], "O74": [3.4, 4.04, 3.31], "O75": [10.36, 2.04, 7.15], "O76": [5.26, 6.37, 12.15], "O77": [8.5, 10.51, 6.46], "O78": [2.94, 0.8, 7.09], "O79": [3.82, 1.87, 9.85], "O80": [7.62, 7.09, 2.31], "O81": [2.41, 2.12, 2.14], "O82": [4.13, 1.72, 4.85], "O83": [1.13, 10.33, 2.92], "O84": [2.72, 6.01, 7.96], "O85": [10.08, 7.45, 6.29], "O86": [6.79, 4.61, 1.56], "O87": [3.88, 4.59, 5.97], "O88": [6.04, 8.53, 10.32], "O89": [5.19, 0.34, 0.63], "O90": [4.09, 0.24, 2.92], "O91": [7.08, 8.35, 5.21], "O92": [0.41, 2.14, 4.32], "O93": [2.04, 8.68, 7.39], "O94": [2.98, 8.29, 2.2], "O95": [10.09, 1.34, 1.84], "O96": [8.33, 3.04, 3.17], "O97": [6.45, 2.78, 9.97], "O98": [4.09, 10.17, 8.88], "O99": [7.21, 8.49, 7.98], "O100": [10.36, 4.52, 8.72], "O101": [8.67, 7.4, 10.3], "O102": [3.35, 7.56, -0.3], "O103": [0.7, 4.76, 6.04], "O104": [5.34, 2.32, 7.24], "O105": [2.33, 3.29, 8.04], "O106": [1.25, 7.65, 9.76], "O107": [4.68, 4.48, 8.83], "O108": [9.48, 2.62, 10.47], "O109": [10.73, 7.66, 2.03], "Mn110": [0.26, 8.84, 6.88]}}, "gap_in_hse06_ev": 5.53, "gap_in_r2scan_ev": 4.41, "levels": [{"charges": "+2/+1", "above_valence_edge_in_hse06_ev": 0.16, "below_conduction_edge_in_hse06_ev": 5.36, "above_valence_edge_in_r2scan_ev": -0.18}, {"charges": "+1/0", "above_valence_edge_in_hse06_ev": 1.4, "below_conduction_edge_in_hse06_ev": 4.13, "above_valence_edge_in_r2scan_ev": 1.06}, {"charges": "0/−1", "above_valence_edge_in_hse06_ev": 2.25, "below_conduction_edge_in_hse06_ev": 3.28, "above_valence_edge_in_r2scan_ev": 1.73}], "vertical_levels": [{"from_charge": "+2", "to_charge": "+1", "above_valence_edge_in_hse06_ev": 1.65, "below_conduction_edge_in_hse06_ev": 3.88}, {"from_charge": "+1", "to_charge": "0", "above_valence_edge_in_hse06_ev": 3.16, "below_conduction_edge_in_hse06_ev": 2.36}, {"from_charge": "0", "to_charge": "−1", "above_valence_edge_in_hse06_ev": 4.37, "below_conduction_edge_in_hse06_ev": 1.15}, {"from_charge": "−1", "to_charge": "0", "above_valence_edge_in_hse06_ev": 0.57, "below_conduction_edge_in_hse06_ev": 4.96}], "u_by_charge_in_hse06_ev": {"+1": 1.23, "0": 0.86}, "states_in_hse06": [{"charge": "+2", "unpaired_electrons": 2, "carriers": "on or beside the defect", "lowest_of_the_charges_tried_at_fermi_levels": "below 0.16 eV", "formation_energy_in_r2scan_ev": 3.11, "correction_included_in_hse06_ev": 1.07, "bonds_of_the_added_Mn": "O at 1.64, O at 1.67, O at 1.74, O at 1.95, O at 1.97 Å", "atoms_with_most_spin": [{"atom": "Mn110", "spin": 2.01}], "other_minima": [{"uncorrected_energy_over_this_in_hse06_ev": 0.01, "unpaired_electrons": 4, "carriers": "some trapped elsewhere in the film"}], "unpaired_electrons_tried_in_either_method": [0, 2, 4], "starts": {"HSE06": 2, "r²SCAN": 16}, "largest_force_ev_per_angstrom": 0.023, "relaxed_positions_of_atoms_that_moved_over_0.15_angstrom": {"Al8": [10.16, 8.28, 10.34], "Al20": [7.77, 9.91, 4.64], "Al31": [2.77, 9.93, 6.4], "O44": [9.8, 6.31, 4.03], "O46": [0.96, 10.4, 5.95], "O47": [9.85, 9.1, 8.64], "O48": [4.88, 10.05, 6.36], "O61": [8.72, 0.71, 4.52], "O67": [7.51, 0.38, 1.85], "O77": [8.98, 10.21, 6.64], "O85": [10.21, 7.71, 6.28], "O103": [0.63, 4.91, 6.15], "O109": [10.65, 7.69, 1.86], "Mn110": [0.17, 9.13, 6.84]}}, {"charge": "+1", "unpaired_electrons": 3, "carriers": "on or beside the defect", "lowest_of_the_charges_tried_at_fermi_levels": "above 0.16 eV and below 1.40 eV", "formation_energy_in_r2scan_ev": 2.93, "correction_included_in_hse06_ev": 0.33, "bonds_of_the_added_Mn": "O at 1.71, O at 1.75, O at 1.86, O at 1.97, O at 1.98 Å", "atoms_with_most_spin": [{"atom": "Mn110", "spin": 2.77}, {"atom": "O85", "spin": 0.1, "from_the_added_atom_angstrom": 1.7, "bonds": "Mn at 1.71, Al at 1.74 Å"}], "unpaired_electrons_tried_in_either_method": [1, 3], "starts": {"HSE06": 1, "r²SCAN": 11}, "largest_force_ev_per_angstrom": 0.007, "relaxed_positions_of_atoms_that_moved_over_0.15_angstrom": {"Al8": [10.07, 8.33, 10.26], "O46": [0.92, 10.42, 5.75], "O47": [9.67, 9.06, 8.68], "O61": [8.75, 0.72, 4.47], "O77": [8.89, 10.24, 6.61], "O85": [10.12, 7.65, 6.27], "O93": [1.92, 8.76, 7.42], "O103": [0.64, 4.89, 6.12], "Mn110": [0.08, 9.15, 6.83]}}, {"charge": "0", "unpaired_electrons": 4, "carriers": "on or beside the defect", "lowest_of_the_charges_tried_at_fermi_levels": "above 1.40 eV and below 2.25 eV", "formation_energy_in_r2scan_ev": 3.99, "bonds_of_the_added_Mn": "O at 1.81, O at 1.90, O at 2.02, O at 2.04, O at 2.09 Å", "atoms_with_most_spin": [{"atom": "Mn110", "spin": 3.72}, {"atom": "O85", "spin": 0.1, "from_the_added_atom_angstrom": 2.0, "bonds": "Al at 1.72, Al at 1.98, Mn at 2.04 Å"}], "unpaired_electrons_tried_in_either_method": [0, 2, 4], "starts": {"HSE06": 2, "r²SCAN": 12}, "largest_force_ev_per_angstrom": 0.032, "relaxed_positions_of_atoms_that_moved_over_0.15_angstrom": {"Al19": [8.45, 7.3, 4.28], "Al30": [9.77, 3.73, 4.08], "O44": [9.8, 5.76, 3.93], "O46": [0.85, 10.41, 5.67], "O47": [9.57, 8.99, 8.61], "O49": [7.11, 6.08, 4.49], "O61": [8.77, 0.75, 4.41], "O70": [0.64, 4.03, 2.52], "O77": [8.76, 10.28, 6.55], "O80": [7.72, 7.05, 2.43], "O85": [9.73, 7.46, 5.78], "O93": [1.87, 8.66, 7.35], "Mn110": [-0.06, 9.08, 6.68]}}, {"charge": "−1", "unpaired_electrons": 5, "carriers": "on or beside the defect", "lowest_of_the_charges_tried_at_fermi_levels": "above 2.25 eV", "formation_energy_in_r2scan_ev": 5.71, "correction_included_in_hse06_ev": 0.1, "bonds_of_the_added_Mn": "O at 1.94, O at 1.97, O at 2.07, O at 2.34, O at 2.47 Å", "atoms_with_most_spin": [{"atom": "Mn110", "spin": 4.61}], "unpaired_electrons_tried_in_either_method": [1, 3, 5], "starts": {"HSE06": 2, "r²SCAN": 13}, "largest_force_ev_per_angstrom": 0.01, "relaxed_positions_of_atoms_that_moved_over_0.15_angstrom": {"Al12": [0.42, 6.15, 5.0], "Al19": [8.37, 7.32, 4.27], "Al23": [0.26, 5.76, 2.01], "Al30": [9.76, 3.7, 4.04], "O44": [9.8, 5.63, 3.87], "O46": [0.83, 10.49, 5.83], "O70": [0.64, 3.95, 2.44], "O85": [9.59, 7.27, 5.72], "Mn110": [-0.1, 8.79, 6.56]}}]}